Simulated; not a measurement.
{"series": "Ti adatoms on faces of Mo", "what_changes": "the face", "about": "These values are gathered from the members' own records, and the series may have further members that aren't given here. A pair of members is compared in the methods that have both. The methods disagree on it if two put it in opposite orders, each by more than any stated margin, and it's otherwise too close to tell if one is within that margin. Signs are counted likewise. A percentage is null where the mean size is within the margin. Agreement between methods doesn't show that they're right.", "quantities": [{"quantity": "barrier for hopping, in the easiest direction, in eV", "methods_and_checks": ["Plane-wave PAW in the DFT code. Sites and paths were searched on a learned potential that was corrected to each member's first method, and were converged in every semilocal one, while any hybrid's values are single points. A barrier for hopping is the highest saddle on the lowest route that was found from the adatom's lowest site to a copy of it, less that site's energy. On flat faces, mostly of metals, r²SCAN+rVV10's barriers have a median error of 26% against 87 measurements, which misses our mark of 20%."], "members": [{"member": "Mo(100)", "note": "Its own record lists a doubt.", "PBEsol": 0.781, "r²SCAN+rVV10": 0.73, "RPBE": 0.8}, {"member": "Mo(110)", "r²SCAN+rVV10": 0.369, "PBEsol": 0.314, "RPBE": 0.33}, {"member": "Mo(211)", "note": "Its own record lists a doubt.", "r²SCAN+rVV10": 0.401, "PBEsol": 0.417, "RPBE": 0.396}], "agreement": {"margin": 0.02, "all methods": {"on_each_member's_sign": {"agree": 3, "disagree": 0}, "on_each_pair's_order": {"agree": 3, "disagree": 0}}, "r²SCAN+rVV10 against PBEsol": {"on_each_member's_sign": {"agree": 3, "disagree": 0}, "on_each_pair's_order": {"agree": 3, "disagree": 0}, "mean_difference": -0.004, "mean_absolute_difference_as_percent_of_the_mean_size": 8.1, "mean_absolute_difference_in_changes_between_members_as_percent_of_their_mean_size": 22.7}, "RPBE against PBEsol": {"on_each_member's_sign": {"agree": 3, "disagree": 0}, "on_each_pair's_order": {"agree": 3, "disagree": 0}, "mean_difference": 0.00467, "mean_absolute_difference_as_percent_of_the_mean_size": 3.7, "mean_absolute_difference_in_changes_between_members_as_percent_of_their_mean_size": 8.6}}}, {"quantity": "adsorption energy, in eV", "methods_and_checks": ["Plane-wave PAW in the DFT code. Sites and paths were searched on a learned potential that was corrected to each member's first method, and were converged in every semilocal one, while any hybrid's values are single points. An adsorption energy is from the clean slab and the free atom, and is negative where the atom binds. Against 26 measured adsorption energies of metal atoms, nearly all on metals, r²SCAN+rVV10's median error is 26% (0.53 eV; always guessing the measured median gives 15%), and it binds too strongly in 21. That misses our mark of 10%."], "members": [{"member": "Mo(100)", "note": "Its own record lists a doubt.", "PBEsol": -6.519, "r²SCAN+rVV10": -5.264, "RPBE": -5.305}, {"member": "Mo(110)", "r²SCAN+rVV10": -4.829, "PBEsol": -5.622, "RPBE": -4.655}, {"member": "Mo(211)", "note": "Its own record lists a doubt.", "r²SCAN+rVV10": -5.146, "PBEsol": -6.117, "RPBE": -5.021}], "agreement": {"margin": 0.02, "all methods": {"on_each_member's_sign": {"agree": 3, "disagree": 0}, "on_each_pair's_order": {"agree": 3, "disagree": 0}}, "r²SCAN+rVV10 against PBEsol": {"on_each_member's_sign": {"agree": 3, "disagree": 0}, "on_each_pair's_order": {"agree": 3, "disagree": 0}, "mean_difference": 1.01, "mean_absolute_difference_as_percent_of_the_mean_size": 16.5, "mean_absolute_difference_in_changes_between_members_as_percent_of_their_mean_size": 51.5}, "RPBE against PBEsol": {"on_each_member's_sign": {"agree": 3, "disagree": 0}, "on_each_pair's_order": {"agree": 3, "disagree": 0}, "mean_difference": 1.09, "mean_absolute_difference_as_percent_of_the_mean_size": 17.9, "mean_absolute_difference_in_changes_between_members_as_percent_of_their_mean_size": 27.5}}}]}